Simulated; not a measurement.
{"formula": "Sr10TiRu4O20", "space_group": "I4/mmm", "property": "band gap", "method": {"name": "HSE06, without phonons or spin–orbit coupling", "program": "dft", "known_error": "In our tests HSE06 left no gap in two magnets that are measured to have one of about 1 eV or more."}, "notes": ["The calculation keeps the crystal's symmetry, so it could miss a gap that needs orbitals or charges to order, or atoms to pair.", "Spin–orbit coupling, which is left out, can open a gap in a partly filled 4d or 5d shell.", "The remaining notes are on the crystal's structure and ground state.", "Without a U, r²SCAN can turn an insulating oxide or halide with moments into a metal.", "r²SCAN can give a metal moments that are too large, or that the real one lacks, and can choose the wrong order."], "caution": "Some of these results are doubtful; see the notes after them.", "structure": {"cell": {"a": 3.89, "c": 63.335}, "sites": [["Sr", "4e", 0, 0, 0.0704], ["Sr", "4e", 0, 0, 0.129], ["Sr", "4e", 0, 0, 0.2708], ["Sr", "4e", 0, 0, 0.3294], ["Sr", "4e", 0, 0, 0.4712], ["Ti", "2a", 0, 0, 0], ["Ru", "4e", 0, 0, 0.1999], ["Ru", "4e", 0, 0, 0.4002], ["O", "4c", 0, 0.5, 0], ["O", "4e", 0, 0, 0.0314], ["O", "4e", 0, 0, 0.1675], ["O", "4e", 0, 0, 0.2323], ["O", "4e", 0, 0, 0.3678], ["O", "4e", 0, 0, 0.4327], ["O", "8g", 0, 0.5, 0.0997], ["O", "8g", 0, 0.5, 0.1999]], "relaxed_in": "r²SCAN", "starting_structure": "a calculated one from the Materials Project"}, "values": {"band_gap_eV": 0.0}, "ground_state": {"method": "r²SCAN", "program": "dft", "energy_above_hull_meV_per_atom": 5, "band_gap_eV": 0.0, "magnetic_order": "antiferromagnetic", "kind_of_order_is_decided_in_this_method": false}, "notes_on_the_results": {"notes": ["HSE06's state is the lower of two that were found with the d or f orbitals filled differently, by 6 meV per atom.", "The remaining notes are on the crystal's structure and ground state.", "The magnetic order is undecided, since the lowest states are too close to rank with confidence.", "The Ru ions lie on a symmetry axis and, by a rough count from the net moment, may have their d level partly filled, and no run started from a Jahn–Teller distortion that alternates from ion to ion. So r²SCAN could have missed a gap that needs such a distortion, or an order of the orbitals or charges.", "The ground state leaves out spin–orbit coupling, which is strong on Ru, and can change or remove the moments, and with them the order and any gap."]}, "run_times": {"this_property": ["HSE06 single point with band energies, 2 runs (70 atoms, 25 k-points, bands at 3 k-points, spin-polarised): 22 to 66 min each on 32 vCPUs.", "PBEsol+U single point, 5 runs (70 atoms, 16 k-points, spin-polarised): 62 s to 17 min each on 16 vCPUs, summing to 27 min.", "PBEsol+U single point (70 atoms, 16 k-points, spin-polarised): 34 min on 32 vCPUs (Intel Xeon).", "PBEsol+U search for the lowest filling of the orbitals (70 atoms, 16 k-points, spin-polarised, light settings): 46 min on 32 vCPUs (Intel Xeon).", "PBEsol+U single point (70 atoms, 16 k-points, spin-polarised): 24 s on 16 vCPUs (AMD EPYC).", "PBEsol+U single point, with its SCF unconverged, 2 runs (70 atoms, 16 k-points, spin-polarised): 4.0 to 21 min each on 16 vCPUs.", "Together these used 104 vCPU-hours."]}}